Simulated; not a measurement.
{"formula": "CsPb(CO3)2", "space_group": "C2/c", "property": "optical response and colour of a metal", "method": {"name": "r²SCAN", "program": "dft", "known_error": "In our tests on 21 metals, its reflectance near 633 nm missed the measured one by 4 percentage points in the median, but by 19 to 28 in copper, TiN and AuAl₂, and in an earlier test by 38 in VN."}, "notes": ["The spectrum is that of independent particles, without local fields or spin–orbit coupling. The free electrons' damping isn't calculated, but taken as 0.1 eV. The transitions between bands are smeared by 0.1 eV, and their lifetimes, which would smooth peaks and dips, are left out.", "A reflectance is a flat surface's at normal incidence, and the colour is that of its mirror reflection in daylight. They and ε are means over polarisations. The film is free-standing and has that mean ε, and the sunlight is AM1.5G. The sphere is far smaller than the wavelength, and a value for a range is a mean over photon energy. The dip is the lowest clear local minimum from 390 to 750 nm, and its place is only rough.", "The lowest plasmon is taken as the first energy at which ε₁ rises through zero with an ε₂ under 2, or under 5 if that zero is sharp. The strongest peak of energy loss can lie far higher."], "structure": {"cell": {"a": 9.394, "b": 10.004, "c": 7.766, "beta": 117.53}, "sites": [["Cs", "4e", 0, 0.1079, 0.25], ["Pb", "4e", 0, 0.6445, 0.25], ["C", "8f", 0.2175, 0.3956, 0.2345], ["O", "8f", 0.0863, 0.3573, 0.0938], ["O", "8f", 0.1481, 0.1659, 0.7048], ["O", "8f", 0.2232, 0.5023, 0.333]], "relaxed_in": "r²SCAN", "starting_structure": "a calculated one from the Alexandria database"}, "values": {"unscreened_plasma_energy_of_free_electrons_eV": 2.13, "least_unscreened_plasma_energy_over_polarisations_eV": 0.37, "polarisation_of_plasmon_and_onset": "in the direction in which the crystal conducts best", "lowest_plasmon_eV": 1.67, "interband_onset_eV": 0.72, "width_of_clear_window_above_plasmon_eV": 0.33, "reflectance_percent": {"450 nm": 9, "550 nm": 12, "633 nm": 8, "650 nm": 7}, "permittivity_at_633_nm": {"ε1": 3.0, "ε2": 0.71}, "dip_in_reflectance": {"wavelength_nm": 690, "reflectance_percent": 5}, "interband_ε2": {"0.5 eV": 0.0, "0.75 eV": 1.1, "1 eV": 4.4, "1.25 eV": 1.3, "1.5 eV": 0.45, "2 eV": 0.88, "3 eV": 1.3, "5 eV": 0.29}, "colour_CIELAB": {"L*": 40, "a*": -8, "b*": 7, "C*": 11}, "sunlight_absorbed_by_an_opaque_piece_percent": 77, "daylight_through_a_10_nm_film_percent": 82, "width_of_hyperbolic_range_eV": 0.45, "absorption_of_a_small_sphere_in_water_um2_per_um3": {"400 to 700 nm": 12, "700 to 1350 nm": 18}, "mean_interband_ε2_from_800_to_2500_nm": 1.7}, "ground_state": {"method": "r²SCAN", "program": "dft", "energy_above_hull_meV_per_atom": 53, "magnetic_order": "none"}, "notes_on_the_results": {"notes": ["The free electrons' plasma energy is 2.13 eV (2.7 along b, 2.5 along a and 0.4 perpendicular to the ab plane). The plasmon is given for light polarised in the direction in which the crystal conducts best. With the transitions between bands, the lowest plasmon lies at 1.67 eV, where that polarisation's ε₁ rises through zero and ε₂, with the free electrons' part, is 0.69.", "Up to 8 eV, the mean ε₂ of the transitions between bands has local peaks of 4.4 at 1.0 eV, 2.0 at 2.4 eV and 4.5 at 7.8 eV. For light polarised in the direction in which the crystal conducts best, the ε₂ of the transitions between bands first reaches 1 at 0.72 eV. It stays under 1 from the plasmon up to 1.99 eV, which is a clear window of 0.33 eV.", "At 633 nm, depending on the polarisation, the reflectance runs from 4 to 14%, a contrast of 10 points.", "Between 0.5 and 5 eV, a small sphere of it in water absorbs with its most prominent peak at 1.29 eV, where its cross-section for each volume is 51 μm² per μm³ and ε is −3.1 + 1.6i for the polarisation that absorbs most. The sphere's plasmon needs ε₁ near −3.5 and a small ε₂.", "From 0.31 eV to 0.76 eV the crystal is hyperbolic: ε₁ is negative for one polarisation and positive for another, and in both larger in size than ε₂. The loss matters least at 0.56 eV, where ε is −16 + 4.0i along b and 3.2 + 0.08i perpendicular to the ab plane. Its lower end is set by the positive ε₁, and just beyond it ε is 0.72 + 0.97i perpendicular to the ab plane. Its upper end is set by the negative ε₁, and just beyond it ε is −3.8 + 3.8i along b. The next widest such range is from 1.10 to 1.47 eV."]}, "run_times": {"this_property": ["r²SCAN single point with independent-particle optics (20 atoms, 200 k-points, 165 bands, k·p interpolation between the k-points): 52 s on 16 vCPUs (Intel Xeon)."]}}